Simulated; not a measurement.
{"formula": "EuF2", "space_group": "Fm-3m", "property": "the thermal expansion, the Grüneisen parameter, and the volume and bulk modulus when warm", "method": {"name": "quasi-harmonic phonons, starting from the crystal as relaxed in r²SCAN", "program": "The DFT code; the learned potential PET-OMat", "settings": {"functional": "r2SCAN", "axes": false}, "run_in": "r²SCAN", "by_quantity": ["bulk modulus: r²SCAN, Reuss's bound at 300 K", "Grüneisen parameter, linear thermal expansion: r²SCAN, quasi-harmonic to first order, at 300 K", "heat capacity: r²SCAN, quasi-harmonic to first order, at constant pressure, with the electrons' part, if any, at 300 K", "mean linear thermal expansion: r²SCAN, quasi-harmonic to first order"], "in_general": "Phonons at a few wavevectors are calculated with the crystal pulled and pushed, after relaxing it in the chosen functional. Grüneisen's relation gives the expansion, at the volume of 0 K. Further anharmonicity and magnetic disorder are left out. For 50 simple crystals at 300 K, PBEsol and r²SCAN were typically 5–10% off measurement, and one time in ten a quarter off (Adachi, 2009; Corruccini and Gniewek, 1961; others). The DFT code gives the forces and stresses. Our own scripts take the compliance and the phonons by finite differences, and sum over the modes. Learned potentials, on structures that they relaxed, usually guide the choice of wavevectors and swelling.", "caveats": ["Learned potentials only chose its wavevectors and screened its stability.", "Here the full approximation takes each frequency as a straight line in the strain. In our test on seven cubic crystals, a fifth to a third of its rise over the first-order value came from that simplification.", "The ground state's runs didn't search the filling of the open d or f shell, so a state of lower energy, perhaps with a gap, may have been missed.", "This first-order formula was chosen here over the full quasi-harmonic one because it matched measured expansions better, and this crystal may have been among those compared."]}, "structure": {"cell": {"a": 5.807}, "sites": [["Eu", "4a", 0, 0, 0], ["F", "8c", 0.25, 0.25, 0.25]], "relaxed_in": "r²SCAN", "starting_structure": "a measured one from the Crystallography Open Database"}, "values": {"mean_linear_thermal_expansion_at_300_K_by_r²SCAN_in_10⁻⁶/K": 17.3, "mean_linear_thermal_expansion_from_300_to_1000_K_by_r²SCAN_in_10⁻⁶/K": 18.4, "mean_Grüneisen_parameter_at_300_K_by_r²SCAN": 1.66, "thermal_pressure_coefficient_at_300_K_by_r²SCAN_in_MPa/K": 3.86, "Reuss_bulk_modulus_at_300_K_by_r²SCAN_in_GPa": "71.5 (and 76.9 at 0 K without vibrations)", "heat_capacity_at_constant_pressure_at_300_K_by_r²SCAN_in_J/(K·mol_of_atoms)": 23.7, "volume_at_300_K_with_vibrations_by_r²SCAN_in_Å³_per_atom": "16.62 (and 16.32 without them)", "mean_linear_thermal_expansion_at_300_K_in_the_full_quasi-harmonic_approximation_by_r²SCAN_in_10⁻⁶/K": 19.0, "share_of_the_positive_part_of_the_expansion_at_300_K_that_modes_with_a_negative_Grüneisen_parameter_cancel_by_r²SCAN_in_%": 0}, "notes_on_the_results": {"notes": ["Thermal expansion, quasi-harmonic to first order, in the DFT code with r²SCAN. The phonons are frozen waves at 6 special wavevectors, in supercells of up to 18 atoms, with the crystal pulled and pushed by up to 0.8%. As a check, a set that samples the zone more coarsely (2 special wavevectors, in supercells of up to 12 atoms) gives a mean coefficient of 17.0 × 10⁻⁶/K and a mean Grüneisen parameter of 1.63. Both sets were chosen by the learned potential PET-OMat, which gives 21.5 × 10⁻⁶/K for the mean coefficient, on a structure that the potential relaxed and DFT didn't.", "At 300 K the mean linear coefficient is 17.3 × 10⁻⁶/K. The mean coefficient is 9.8 at 100 K, 15.6 at 200 K, 17.9 at 400 K, 18.3 at 500 K, 18.6 at 700 K and 18.8 at 1000 K, and averages 18.4 from 300 to 1000 K. By 1300 K its mean length has changed by over 1.7%, beyond which this first-order theory isn't trusted. At face value, and if the crystal stays solid, it gives 18.9 at 1300 K. The modes and the stiffness are kept as at 0 K, so a real crystal's coefficient usually rises further when hot.", "At 300 K the coefficient is the mean Grüneisen parameter, 1.66, times the heat capacity, 2.33 J/(K cm³), over three times the bulk modulus, 74.5 GPa by Reuss's bound, all at the volume that zero-point motion gives at 0 K. The first two multiply to the thermal pressure coefficient, by which the pressure rises at fixed volume: 3.86 MPa/K. The full quasi-harmonic approximation, which lets the crystal soften as it swells, gives 19.0 × 10⁻⁶/K, which is no surer. Here the full approximation takes each frequency as a straight line in the strain. In our test on seven cubic crystals, a fifth to a third of its rise over the first-order value came from that simplification.", "The lowest third of the modes, at 93 cm⁻¹ on average and with 92% of their kinetic energy on Eu, have a Grüneisen parameter of 0.98, and add 3.6 × 10⁻⁶/K to the mean coefficient. For the middle third (201 cm⁻¹, 94% on F) those are 2.43 and 8.4, and for the highest (275 cm⁻¹, 98% on F) 1.60 and 5.2. In the coarser set of wavevectors the parameters differ from these by up to 0.07, and the frequencies by up to 1%. No mode at these wavevectors has a negative Grüneisen parameter.", "Zero-point motion changes the static crystal's volume by +0.82%, and warming to 300 K by a further +1.02%, which makes 16.62 Å³ per atom. That takes the bulk modulus from the static crystal's 76.9 GPa to 71.5. The heat capacity at 300 K is 23.1 J/(K·mol of atoms) at constant volume, and 23.7 at constant pressure.", "The calculated modes' frequencies follow, in cm⁻¹ at the volume of 0 K, with each one's Grüneisen parameter under an even pressure in brackets. At q = (1/3, 0, 0), which stands for 7.4% of the zone: 2 × 41 (0.73), 78 (1.24), 2 × 185 (2.82), 257 (1.75), 259 (1.77), 2 × 279 (1.64). At q = (2/3, 1/3, 1/3), which stands for 29.6% of the zone: 71 (0.50), 86 (0.69), 135 (1.61), 202 (2.23), 209 (2.13), 211 (2.37), 256 (1.80), 263 (1.56), 296 (1.46). At q = (1/3, 1/3, 0), which stands for 14.8% of the zone: 53 (0.23), 60 (0.94), 100 (1.43), 185 (2.84), 208 (2.41), 252 (1.76), 262 (1.77), 267 (1.43), 283 (1.70). At X, which stands for 3.7% of the zone: 2 × 87 (0.90), 142 (3.66), 152 (1.18), 2 × 194 (2.63), 2 × 264 (1.71), 320 (1.23). At q = (2/3, 1/3, 0), which stands for 29.6% of the zone: 75 (0.69), 91 (1.08), 129 (1.24), 184 (2.72), 198 (2.42), 215 (2.26), 253 (1.80), 273 (1.52), 304 (1.40). At q = (1, 1/3, 0), which stands for 14.8% of the zone: 88 (0.89), 106 (1.00), 138 (1.11), 151 (3.36), 188 (2.74), 215 (2.26), 249 (1.84), 272 (1.54), 315 (1.34). Here q is in the reciprocal axes of the conventional cell.", "In DFT the crystal is stable at the wavevectors that were calculated, near the volume that zero-point motion gives it, and hasn't been tested elsewhere. The electrons are smeared by 0.25 eV, which can hide an instability that comes from states near the Fermi level. The crystal is stable throughout the zone in the learned potential PET-OMat, on a structure that the potential relaxed and DFT didn't. Left out are defects, melting and other changes of phase, and any anharmonicity beyond the modes' shift with strain. The spins keep their order at 0 K, so what its loss does to the volume, which makes Invar and other magnets shrink, is left out too. Eu keeps one valence at every temperature here, though in some real metals that changes, and the volume with it."]}, "run_times": {"this_calculation": ["The learned potential PET-OMat, relaxation, and quasi-harmonic phonons in supercells (3-atom unit cell): 25 s on 4 vCPUs (AMD EPYC).", "r²SCAN single point, 8 runs (spin-polarised): from 11 s (3 atoms, 14×14×14 k-mesh) to 87 s (6 atoms, 256 k-points) on 4 vCPUs (Intel Xeon), summing to 4.1 min.", "r²SCAN single point, 32 runs (spin-polarised): from 57 s (12 atoms, 128 k-points) to 7.0 min (18 atoms, 100 k-points) on 16 vCPUs, summing to 73 min.", "Together these used 20 vCPU-hours."]}}